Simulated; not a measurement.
{"material": "amorphous As₃₀Si₁₄Ge₅Se₅₁", "family": "selector and phase-change alloys", "design": {"base": "Se", "second": "Si", "second_percent": 14, "third": "As", "third_percent": 30, "fourth": "Ge", "fourth_percent": 5}, "nominal_atomic_percent": {"As": 30.0, "Ge": 5.0, "Se": 51.0, "Si": 14.0}, "method": "One cell of this glass, which learned potentials quenched from the melt and DFT then relaxed. One cell's values scatter about the glass's. The melts were cooled under a load, which was chosen to bring six trial glasses near their measured densities. So fast a quench leaves more disorder than a real glass has, and the composition may really crystallise or unmix. VASP then calculated the cells in r²SCAN+rVV10 at one k-point, without spin. A cell counts as relaxed if no force is over 0.15 eV/Å. A learned potential proposes how the ions follow a strain or a field, and directions in which it slides are pinned. That can leave one cell's modulus a fifth too high. The moduli are Voigt's averages, an upper bound. Neighbours are counted within 0.4 Å of the sum of their covalent radii but not across four-membered rings, and their means are over the atoms. The mean bond length averages each kind of bond's median. The formation energy is from the elements' crystals and molecules, whose runs had their own cutoff and k-meshes, with no correction. The electrons' responses are plain r²SCAN's. The spectrum is of independent electrons on a finer mesh, with the empty bands raised by HSE06's shift. Tauc's line is fitted where α is 100,000 to 400,000 per cm. The index is at 1550 nm, from that spectrum alone. The index leaves out the defects' absorption, below the Tauc gap or under 0.25 eV in r²SCAN. A nearly gapless cell's index can be a fifth from the others'.", "check_against_measurements": {"summary": "Against measurements on chalcogenide films and glasses, this method's mean error, and its root-mean-square error in a change, were: density 3% low and 4% (32 cases, and 1 with no value); Young's modulus 14% low and 20% (32 cases); index 7% high and 11% (18 cases); dielectric constant κ 4% high and 24% (8 cases, and 2 with no value); Tauc gap 22% low and 29% (27 cases). Over amorphous materials of all sorts, they were 1% high and 2% for 50 bond lengths, and 1% high and 13% for 53 coordination numbers. Between like materials the Tauc gap did no better than predicting no change. There were too few cases to judge dielectric constant κ. No formation energy or thermal conductivity was compared.", "properties": {"density": {"bar": "met", "least_change_taken_as_resolved": "10%"}, "Young's modulus": {"bar": "missed, with an error in a change of 20%, against a bar of 13% and 44% for predicting no change", "least_change_taken_as_resolved": "22%"}, "refractive index": {"bar": "missed, with an error in a change of 11%, against a bar of 3.5% and 22% for predicting no change", "least_change_taken_as_resolved": "13%"}, "mean bond length": {"bar": "missed, with an error in a change of 2.7% among films, against a bar of 2% and 22% for predicting no change", "least_change_taken_as_resolved": "4%"}, "mean coordination number": {"bar": "missed, with an error in a change of 13% (15% among films), against a bar of 10% and 69% for predicting no change", "least_change_taken_as_resolved": "17%"}}, "failed": {"Tauc gap, between like materials": "an error in a change of 29%, against a bar of 9% and 24% for predicting no change"}}, "atoms_in_the_cell": {"As": 30, "Ge": 5, "Se": 51, "Si": 14}, "density_g_per_cm3": 3.887, "mean_coordination": 2.68, "mean_bond_length_angstrom": 2.378, "formation_energy_ev_per_atom": -0.181, "failures": ["It gave no elastic constants. They came out unstable, which this method's noise can cause."], "structure_from_the_learned_potential": {"cubic_cell_side_angstrom": 14.42, "positions_angstrom": {"As": [[12.65, 8.397, 3.031], [0.292, 11.083, 3.611], [4.339, 8.958, 7.13], [1.233, 13.738, 1.245], [8.462, 11.877, 0.35], [13.987, 3.615, 13.031], [6.801, 9.202, 10.162], [6.096, 7.62, 8.284], [3.783, 0.419, 14.044], [2.868, 3.388, 12.98], [4.62, 12.541, 14.344], [14.333, 3.392, 1.11], [10.02, 0.78, 10.806], [13.65, 6.011, 13.613], [6.326, 3.33, 11.486], [5.224, 3.797, 13.648], [5.939, 1.556, 0.057], [6.571, 0.947, 12.139], [2.771, 0.794, 6.663], [4.243, 0.223, 11.61], [10.522, 12.738, 13.699], [12.592, 10.327, 4.639], [9.914, 12.73, 11.255], [1.515, 12.141, 5.52], [2.676, 11.697, 1.282], [1.244, 0.072, 4.809], [3.842, 12.607, 3.266], [5.197, 9.57, 3.011], [12.259, 3.987, 6.845], [2.77, 0.373, 2.923]], "Ge": [[7.795, 5.383, 14.356], [8.911, 0.636, 8.613], [3.57, 10.235, 9.116], [6.56, 10.19, 6.18], [1.597, 2.942, 6.67]], "Se": [[9.992, 6.633, 13.825], [7.914, 1.659, 4.325], [6.94, 8.633, 4.347], [11.107, 2.645, 5.234], [7.091, 7.44, 11.787], [2.37, 7.36, 6.957], [5.482, 8.264, 0.982], [8.669, 10.483, 7.339], [13.061, 5.415, 1.431], [3.529, 12.543, 8.485], [8.251, 5.088, 5.144], [13.809, 2.143, 6.736], [13.392, 14.384, 13.198], [3.124, 8.403, 3.594], [2.139, 4.013, 4.599], [9.535, 11.601, 2.498], [5.87, 12.87, 1.956], [8.413, 3.787, 12.536], [2.587, 5.601, 12.016], [8.808, 9.528, 14.231], [5.338, 4.084, 2.941], [6.517, 12.482, 5.356], [1.721, 4.306, 8.594], [12.149, 1.142, 9.739], [12.421, 9.601, 0.95], [13.329, 6.879, 9.065], [4.758, 1.305, 5.447], [4.698, 6.251, 9.649], [11.621, 3.306, 12.933], [2.634, 5.556, 1.328], [10.276, 7.908, 3.1], [13.359, 5.641, 5.438], [10.483, 8.838, 10.756], [5.15, 4.606, 6.765], [4.691, 9.796, 11.148], [1.884, 8.622, 14.263], [1.241, 10.054, 9.569], [6.953, 13.72, 8.805], [8.422, 2.907, 8.031], [12.09, 11.963, 10.554], [12.707, 1.759, 1.745], [8.88, 3.842, 1.599], [3.172, 2.258, 10.889], [13.866, 9.221, 6.36], [14.282, 12.701, 7.207], [9.785, 0.484, 0.009], [13.739, 12.944, 2.509], [0.949, 13.811, 10.541], [9.916, 13.873, 6.813], [10.514, 7.483, 7.059], [9.958, 5.456, 10.178]], "Si": [[1.555, 6.381, 13.909], [3.427, 5.623, 7.866], [3.301, 7.757, 1.434], [11.83, 1.401, 14.095], [1.302, 12.239, 8.915], [9.365, 7.063, 11.704], [8.015, 12.638, 7.074], [4.333, 3.522, 4.93], [11.069, 7.207, 9.267], [12.782, 7.296, 6.883], [7.569, 3.745, 3.399], [10.224, 9.618, 1.588], [13.132, 13.93, 10.957], [8.951, 3.034, 5.822]]}}, "structure_relaxed_by_dft": {"cubic_cell_side_angstrom": 14.428, "positions_angstrom": {"As": [[12.741, 8.45, 3.008], [0.368, 11.25, 3.673], [4.914, 9.081, 7.487], [1.022, 14.071, 1.461], [8.2, 11.687, 0.224], [13.88, 3.471, 13.052], [7.136, 9.143, 10.457], [6.491, 7.578, 8.601], [3.538, 0.834, 14.045], [2.717, 3.523, 12.622], [4.324, 12.913, 14.26], [14.244, 3.292, 1.13], [10.02, 0.605, 10.834], [13.499, 5.899, 13.571], [6.256, 3.491, 11.278], [5.014, 4.123, 13.33], [5.773, 1.916, 14.304], [6.369, 1.115, 12.007], [2.919, 0.968, 6.826], [3.997, 0.414, 11.628], [10.313, 12.571, 13.701], [12.788, 10.261, 4.742], [9.827, 12.536, 11.222], [1.63, 12.136, 5.679], [2.399, 11.981, 1.192], [1.311, 0.109, 5.059], [3.709, 12.727, 3.182], [5.087, 9.673, 2.73], [12.318, 3.9, 6.954], [2.71, 0.544, 3.086]], "Ge": [[7.883, 5.311, 0.068], [8.891, 0.475, 8.649], [3.797, 10.35, 9.375], [6.543, 10.076, 5.842], [1.768, 3.139, 6.644]], "Se": [[10.108, 6.425, 13.923], [7.993, 1.547, 4.335], [6.688, 8.458, 4.162], [11.231, 2.342, 5.476], [7.2, 7.183, 11.874], [3.236, 7.745, 6.515], [5.331, 8.373, 0.715], [8.36, 10.307, 7.334], [13.033, 5.375, 1.444], [3.563, 12.598, 8.651], [8.535, 4.948, 5.179], [14.047, 2.206, 6.872], [13.278, 14.229, 13.347], [2.899, 8.696, 3.198], [2.38, 4.134, 4.556], [9.22, 11.589, 2.42], [5.685, 13.087, 1.816], [8.303, 3.785, 12.493], [2.229, 5.736, 11.71], [8.836, 9.348, 14.245], [5.558, 4.178, 2.987], [6.254, 12.371, 5.39], [1.793, 4.83, 8.308], [12.176, 0.888, 9.779], [12.407, 9.808, 1.028], [13.423, 6.766, 9.093], [4.904, 1.346, 5.493], [4.642, 6.535, 9.733], [11.508, 3.149, 12.976], [2.593, 5.651, 1.078], [10.34, 8.027, 3.183], [13.267, 5.542, 5.438], [10.586, 8.656, 10.933], [5.366, 4.551, 6.895], [5.023, 9.944, 11.341], [1.674, 8.68, 13.972], [1.503, 9.865, 9.59], [6.855, 13.63, 8.872], [8.408, 2.735, 8.06], [12.035, 11.757, 10.696], [12.54, 1.746, 1.804], [9.069, 3.729, 1.615], [3.022, 2.367, 10.555], [14.204, 8.983, 6.237], [14.361, 12.631, 7.376], [9.62, 0.338, 14.405], [13.644, 13.148, 2.805], [0.919, 13.475, 10.858], [9.76, 13.644, 6.802], [10.66, 7.663, 7.156], [10.068, 5.325, 10.162]], "Si": [[1.372, 6.417, 13.715], [3.735, 5.853, 7.759], [3.128, 7.869, 1.104], [11.689, 1.255, 14.165], [1.344, 12.121, 9.067], [9.483, 6.819, 11.807], [7.799, 12.542, 7.117], [4.553, 3.572, 4.963], [11.171, 7.133, 9.333], [12.893, 7.25, 6.912], [7.767, 3.656, 3.414], [10.202, 9.678, 1.617], [13.091, 13.717, 11.107], [9.055, 2.851, 5.88]]}}, "run_times": ["melt and quench on a learned NEP in LAMMPS, and an anneal on PET-MAD-S 1.6, 6 runs (100 atoms): 694 to 1,333 s each on 4 vCPUs (AMD EPYC, Intel Xeon).", "r²SCAN+rVV10 relaxation in VASP, 6 runs (100 atoms): 571 to 1,698 s each on 16 vCPUs (AMD EPYC).", "r²SCAN response to a field in VASP, 4 runs (100 atoms): 1,388 to 2,291 s each on 16 vCPUs (AMD EPYC, Intel Xeon).", "r²SCAN+rVV10 force constants in VASP, 4 runs (100 atoms): 496 to 1,439 s each on 16 vCPUs (AMD EPYC, Intel Xeon).", "r²SCAN+rVV10 elastic constants in VASP, 5 runs (100 atoms): 811 to 2,071 s each on 16 vCPUs (AMD EPYC, Intel Xeon).", "HSE06 levels in VASP, 4 runs (100 atoms): 172 to 275 s each on 16 vCPUs (AMD EPYC, Intel Xeon).", "r²SCAN optical spectrum in VASP, 4 runs (100 atoms): 398 to 1,081 s each on 16 vCPUs (AMD EPYC).", "r²SCAN+rVV10 elastic constants in VASP, with no result: 959 s on 16 vCPUs (AMD EPYC)."]}